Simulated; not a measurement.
{"formula": "MoS2", "space_group": "P6_3/mmc", "property": "point defect", "of": {"defect": "Cl on S's site"}, "method": {"name": "HSE06 supercell at one k-point, with the atoms relaxed from where r²SCAN+rVV10 left them after a search in PBEsol, and corrected for its size, with r²SCAN+rVV10's changes of energy in a larger supercell of 114 atoms", "program": "VASP 6.6.1, with our DFT code for the band gap and the permittivities, and pydefect 0.10.1 for the correction", "known_error": "Twenty donors' levels were 0.13 eV from measured ones on average, but the eight deeper than 0.1 eV were 0.3 off and the worst 1.2; those tests had no larger supercell and no relaxation in the hybrid."}, "notes": ["Charges from +1 to −1 were calculated, in a supercell of 54 atoms whose images lie 9.5 Å apart. There, at one mean-value k-point, away from Γ, VASP relaxed eight defect structures with PBEsol, and then, with r²SCAN+rVV10, the best at each charge that the defect held. A relaxation stops, often at its first step in the second functional, once it is predicted to gain under 4 meV more in the first or 8 meV in the second, and that gain is counted. One that runs out of steps may have up to 50 meV left. The size correction (after Kumagai and Oba) uses a static permittivity of 5.8 to 14.8 by axis.", "Only the nearest neighbours are listed, so longer bonds may be left out."], "caution": "The crystal's structure or ground state is in some doubt; see the notes after the results.", "structure": {"cell": {"a": 3.173, "c": 12.435}, "sites": [["Mo", "2c", "1/3", "2/3", 0.25], ["S", "4f", "1/3", "2/3", 0.6249]], "relaxed_in": "r²SCAN+rVV10", "starting_structure": "a measured one from the Crystallography Open Database"}, "values": {"host_band_gap_eV": 1.45, "stable_charges": [1, 0], "transition_levels": [{"charges": "+1/0", "above_valence_band_eV": 0.87, "below_conduction_band_eV": 0.59}], "capture_of_a_carrier": {"charge_before": 0, "captures": "hole", "zero_phonon_line_eV": 0.87, "relaxation_energy_eV": 0.29, "mean_phonon_energy_meV": 28, "huang_rhys_factor": 10.2, "classical_barrier_to_nonradiative_capture_eV": 0.29, "emission_peak_if_radiative_eV": 0.58, "emission_width_at_300_K_eV": 0.3}}, "ground_state": {"method": "r²SCAN+rVV10", "program": "our DFT code", "energy_above_hull_meV_per_atom": 0, "magnetic_order": "none"}, "notes_on_the_results": {"notes": ["VASP then relaxed the perfect cell and four of the defect's structures in HSE06, on the same lattice but without dispersion forces. The perfect cell's atoms moved by up to 0.02 Å, which gained 0.19 eV, and the defect's structures were given the same moves beforehand. The valence-band top is the perfect cell's highest level, moved by r²SCAN's step from its k-point to the true top. The gap of 1.45 eV is HSE06's by our DFT code on r²SCAN's structure, less the 0.02 eV by which relaxing narrowed it at the cell's k-point.", "With r²SCAN+rVV10, VASP also relaxed the states that are stable or nearly so in a larger supercell, of 114 atoms whose images lie 13.8 Å apart, and corrected them likewise. That changed their energies by −0.06 eV at +1, −0.01 eV at 0 and −0.07 eV at −1. HSE06 wasn't run in that cell, and its energies at those charges are given the same changes.", "As the Fermi level rises through the gap, the defect's charge goes from +1 to 0. (+1/0) lies 0.87 eV above the valence-band top and 0.59 eV below the conduction-band bottom. No negative state was found to be stable in the gap (though the crossing (0/−1) lies only 0.16 eV inside the conduction band).", "Counting from the valence-band top, the study from r²SCAN+rVV10's energies, in HSE06's gap of 1.47 eV on r²SCAN's structure, has (+1/0) at 0.97 eV.", "At a charge of +1, it has 3 Mo at 2.44 Å, where S had 3 Mo at 2.39 Å. At a charge of 0, with one unpaired electron and 64% of the atoms' spin on one Mo, it has 3 Mo at 2.45 to 2.73 Å, where S had 3 Mo at 2.39 Å.", "The defect's own relaxation in HSE06 gained 0.00 eV at +1, 0.01 eV at 0 and 0.02 eV at −1.", "At a charge of 0 the defect can capture a hole from the valence-band top, which frees 0.87 eV. The atoms then move, by 1.9 amu^½ Å in mass-weighted distance, and give 0.29 eV to phonons, so the emission peaks at 0.58 eV. By the forces that set off that motion, the phonons' mean energy is 28 meV, and so the Huang–Rhys factor is 10. That makes the band 0.21 eV wide at half its height in the cold, and 0.30 eV at 300 K. The two states' parabolas cross 0.29 eV up, which is the classical barrier to capture without light. Any error in HSE06's gap passes into these energies. Stiff modes rule the phonons' mean energy, so the Huang–Rhys factor is a lower bound. In our one test, HSE06 put the emission of C in GaN 0.6 eV too low.", "The remaining notes are on the crystal's structure and ground state.", "At its size, the gap in r²SCAN+rVV10 is typically 20 to 40% too narrow, by our tests, and can be under half the real one."]}, "run_times": {"this_property": ["Our DFT code, r²SCAN single point, 2 runs (6 atoms): 4 s (98 k-points) and 9 s (432 k-points) on 4 vCPUs (Intel Xeon).", "Our DFT code, r²SCAN single point with band energies, 4 runs (6 atoms): from 7 s (98 k-points, bands at 8 k-points) to 11 s (98 k-points, bands at 79 k-points) on 4 vCPUs (Intel Xeon), summing to 34 s.", "Our DFT code, HSE06 single point with band energies (6 atoms, 243 k-points, bands at 4 k-points): 47 s on 16 vCPUs (Intel Xeon).", "Our DFT code, r²SCAN DFPT Γ-point phonons, permittivity and Born charges with their ground state (6 atoms, 243 k-points, 243-point k-mesh for the density and further k-points of its own for the field's response): 12 s on 16 vCPUs (Intel Xeon).", "pydefect, finite-size charge corrections, 18 runs: 2 to 4 s each on 4 vCPUs, summing to 42 s.", "Its runs, timed or not, include those on the perfect crystal, and the semilocal search for the defect's structures."]}}